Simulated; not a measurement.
{"formula": "CaSc2Se4", "space_group": "P2/m", "property": "band gap", "method": {"name": "HSE06, without phonons or spin–orbit coupling, but for the values that name the coupling", "program": "dft", "known_error": "In our tests on 150 semiconductors to which it gave 1 to 4 eV, HSE06 missed the measured gap by 0.3 eV on average, and was up to about 1 eV too narrow in ionic ones."}, "notes": ["The change that spin–orbit coupling makes to the gap is from HSE06 made self-consistent with it.", "In our tests on 16 gaps under 4 eV, HSE06 with the coupling was 0.2 eV narrower than measured on average, and it can be 1 eV narrower in an ionic crystal."], "caution": "The crystal's structure or ground state is in some doubt; see the notes after the results.", "structure": {"cell": {"a": 6.645, "b": 3.921, "c": 7.064, "beta": 107.6}, "sites": [["Ca", "1a", 0, 0, 0], ["Sc", "1f", 0, 0.5, 0.5], ["Sc", "1g", 0.5, 0, 0.5], ["Se", "2m", 0.242, 0, 0.7231], ["Se", "2n", 0.2637, 0.5, 0.2692]], "relaxed_in": "r²SCAN+rVV10", "starting_structure": "a calculated one, made by putting other elements into a structure from the Materials Project or the Crystallography Open Database and relaxing it with the learned potential PET-OMat"}, "values": {"band_gap_eV": 1.53, "gap_type": "direct", "valence_top_at": "Γ", "conduction_bottom_at": "Γ", "least_direct_gap_eV": 1.53, "band_gap_with_spin_orbit_eV": 1.41, "least_direct_gap_with_spin_orbit_eV": 1.41}, "ground_state": {"method": "r²SCAN+rVV10", "program": "dft", "energy_above_hull_meV_per_atom": 13, "band_gap_eV": 1.01, "magnetic_order": "none"}, "notes_on_the_results": {"notes": ["The remaining notes are on the crystal's structure and ground state.", "Another structure of this formula, one built by analogy with a form of CaSc₂S₄, in space group Pnma, lies 6 meV per atom below the crystal."]}, "run_times": {"this_property": ["HSE06 single point with band energies, 2 runs (7 atoms, bands at 4 k-points): 16 s (54 k-points) and 24 s (96 k-points) on 16 vCPUs (AMD EPYC).", "r²SCAN+SOC single point with band energies (7 atoms, 32 k-points, with a search for the band edges over many further k-points): 9 s on 16 vCPUs (AMD EPYC).", "HSE06+SOC single point (7 atoms, 54 k-points): 69 s on 16 vCPUs (AMD EPYC).", "r²SCAN single point, 2 runs (7 atoms): 9 s (54 k-points) and 16 s (240 k-points) on 4 vCPUs (AMD EPYC).", "r²SCAN single point with band energies, 2 runs (7 atoms, 54 k-points): 11 s (bands at 5 k-points) and 21 s (bands at 127 k-points) on 4 vCPUs (AMD EPYC).", "Together these used 35 vCPU-minutes."]}}